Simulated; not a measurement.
{"formula": "Fe2Ni6Ga", "space_group": "C2/m", "property": "orbital make-up of the electronic states", "method": {"name": "r²SCAN, with Löwdin's projections of the states", "program": "our DFT code", "known_error": "In our tests on 61 crystals, our DFT code and VASP agreed within 0.05 eV on a centre and 1 point on a share nine times in ten, but another choice of orbitals often changes a share by 10 to 60% of itself, and typically moves a centre by 0.1 eV, or by 0.3 for an early metal's d and 0.7 for a metal's p."}, "notes": ["Our DFT code projects the states on free atoms' orbitals, made orthogonal by Löwdin's method, and our own script averages over energy, so counts and shares are approximate.", "A shell's centre is the mean energy of the middle 80% of its filled states, over all its element's atoms, and its marks are the means around their 10% and 90% points. Its count includes its share of the bonds, so a formally empty shell has one too.", "Energies are from the Fermi level, and states are counted down to −12 eV, or −17 for Ga 4s and Ga 4p. A shell may have gaps between its marks, so its centre is a mean and needn't be a level. Weight in a distant band can pull a mark far out, and the centre too.", "Densities of states are of both spins, and are converged to about 5%, except beside narrow peaks and in dips. Those at the Fermi level are averaged over about 0.1 eV, so beside a steep edge they take in its tail.", "The rest of the states lies in shells that aren't named, such as most elements' outer s, or in no orbital, as between the atoms. Most metals' empty p shells aren't projected on, so their neighbours' counts and shares take in part of that weight.", "The remaining notes are on the crystal's structure and ground state.", "r²SCAN puts the magnetic metals Cr, Fe and Co too low in energy beside many of their compounds, so one that has been made can seem unstable, most of all where that element is among its competing phases.", "r²SCAN can give a metal moments that are too large, or that the real one lacks, and can choose the wrong order."], "values": {"filled_shells": {"Fe 3d": {"electrons_per_atom": 6.6, "centre_eV": -3.51, "lower_mark_eV": -5.2, "upper_mark_eV": -1.2}, "Ni 3d": {"electrons_per_atom": 8.8, "centre_eV": -2.33, "lower_mark_eV": -4.2, "upper_mark_eV": -0.9}, "Ga 4s": {"electrons_per_atom": 1.3, "centre_eV": -7.89, "lower_mark_eV": -10.1, "upper_mark_eV": -2.9}, "Ga 4p": {"electrons_per_atom": 2.8, "centre_eV": -4.34, "lower_mark_eV": -7.2, "upper_mark_eV": -1.2}}, "states_at_the_fermi_level_per_eV_per_atom": 0.72, "mean_states_per_eV_per_atom_in_ranges_from_the_fermi_level": {"−1.5 to 0 eV": 1.27, "−0.3 to 0 eV": 0.66, "0 to 0.3 eV": 0.76, "0 to 1.5 eV": 0.8}, "shares_at_the_fermi_level_percent": {"Ni 3d": 63, "Fe 3d": 20, "Ga 4p": 4, "Ga 4s": 1, "the rest": 12}, "states_at_the_fermi_level_per_eV_per_atom_of_its_element": {"Fe 3d": 0.65, "Ni 3d": 0.68, "Ga 4s": 0.07, "Ga 4p": 0.26}}, "structure": {"cell": {"a": 7.771, "b": 3.593, "c": 7.463, "beta": 106.08}, "sites": [["Fe", "4i", 0.3197, 0, 0.7645], ["Ni", "4i", 0.0048, 0, 0.3344], ["Ni", "4i", 0.3359, 0, 0.447], ["Ni", "4i", 0.3387, 0, 0.1115], ["Ga", "2a", 0, 0, 0]], "relaxed_in": "r²SCAN", "starting_structure": "a calculated one from the Alexandria database"}, "ground_state": {"method": "r²SCAN", "program": "our DFT code", "energy_above_hull_meV_per_atom": 45, "magnetic_order": "ferromagnetic"}, "notes_on_the_results": {"notes": ["Within 1.5 eV of the Fermi level the density of states, per eV and atom and averaged over about 0.1 eV, is highest (2.67) at −1.45 eV. Within 1.5 eV of the Fermi level it is lowest (0.52) at the upper end of that range."]}, "run_times": {"this_property": ["Our DFT code, r²SCAN single point with density of states (9 atoms, 605 k-points, 3,600-point k-mesh for the density of states, spin-polarised): 1.8 min on 16 vCPUs (AMD EPYC)."]}}